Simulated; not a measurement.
{"reaction": "HfCpH3 → HfCpH2 + H", "what": "Loss of H from (cyclopentadienyl)trihydridohafnium as a radical, in the gas", "ligands": {"Cp": "cyclopentadienyl"}, "about": "Each species is calculated as one uncharged molecule in vacuum, in its lowest form found, whatever its form in a real solid, liquid or vapour. Molecules are chosen to fill series, and some have never been made.", "series": ["Loss of H from MCpH3 as a radical, in the gas", "Loss of X from HfCpX3 as a radical, in the gas", "Loss of H from HfH3Z as a radical, in the gas", "Loss of H from HfHₙCp₄₋ₙ as a radical, in the gas"], "method": {"program": "The DFT code, in Gaussian basis sets, with all electrons and scalar relativity (X2C).", "structures": "Shapes, conformers and spins were searched with the learned potential OrbMol-v2. The lowest few of each spin were then relaxed in PBE0-D3(BJ), which also gave the harmonic vibrations. That used x2c-TZVPPall on C and H, and the energies' basis on other atoms.", "energies": "Single points on those structures, each with a search for lower electronic states, in x2c-TZVPPall (quadruple zeta from K on) with added diffuse functions, and with no counterpoise correction. Open shells are unrestricted, and so is a singlet where that lowers it. Each species has the spin that is lowest in ωB97M-V, which is the main method. ωB97M(2) is a double hybrid. Its second-order term can fail badly for a partly filled d shell, above all in the first row.", "CCSD(T)": "On restricted Hartree–Fock orbitals, in x2c-TZVPPall, plus MP2's change on going to x2c-QZVPPall with added diffuse functions. Hf to Hg instead have cc-pwCVTZ-PP and cc-pwCVQZ-PP, with core potentials. The valence is correlated, with any shells just under it, and the rest is frozen. It isn't extrapolated to a complete basis.", "thermal_terms": "An ideal gas at 1 bar, of rigid rotors with PBE0-D3(BJ)'s unscaled harmonic vibrations. The entropy of modes under about 100 cm⁻¹ is damped by Grimme's formula. Only one conformer counts, so entropies and free energies of floppy molecules are rough. All the methods share these terms, and the spin–orbit shift.", "charges_and_bond_orders": "Intrinsic charges and spin populations come from the DFT code's own form of intrinsic atomic orbitals, and bond orders are Wiberg–Mayer indices in similar orbitals.", "spin_orbit_coupling": "Its shift is that of self-consistent two-component PBE0, in a triple-zeta basis with spin–orbit core potentials on heavy atoms. A light degenerate radical has its first-order lowering instead, and a free F, Cl or Br atom has its hydride's shift plus that lowering (an atom's from the DFT code's built-in PBE atom)."}, "check_against_measurements": "This reaction counts as unchecked, as the check had too few cases like it. On 30 measured transition metals' bond enthalpies (nearly all to F, Cl or methyl, and none of them to Zr or Hf), ωB97M-V is off by a mean of 18 kJ/mol (4.8%), and passes the marks that were set beforehand.", "check_of_the_search": "Of 139 random reactions that were searched again, with 2.5 times the effort and other random starts, 0 of 263 species and 2 of 32 saddles came out over 4 kJ/mol lower. The largest fall in a barrier was 41 kJ/mol (13%). The reaction enthalpies moved by a mean of 0.1 kJ/mol (0.04%). That leaves out 1 whose repeat hadn't ended.", "products_less_reactants": {"enthalpy_at_298_K_kJ_per_mol": {"ωB97M-V": 333.7, "PBE0-D3(BJ)": 318.5, "r²SCAN-D4": 321.3, "ωB97M(2)": 332.4, "CCSD(T)": 331.7}, "its_parts_kJ_per_mol": {"ωB97M-V electronic energy": 349.4, "spin–orbit shift": -0.7, "PBE0-D3(BJ) zero-point energy": -21.1, "heating to 298 K": 6.2}, "ωB97M-V_Gibbs_energy_at_1_bar_kJ_per_mol": {"298 K": 299, "500 K": 274, "700 K": 248}, "D3(BJ)_dispersion's_part_of_PBE0's_value_kJ_per_mol": 2.8}, "the_broken_bond_in_PBE0-D3(BJ)": {"ligand": "H", "distances_Å": {"Hf–H": 1.85}, "bond_order": 0.83, "relaxed_force_constant_N_per_m": 162, "ligand's_intrinsic_charge_e": -0.34, "ligand's_Bader_charge_e": -0.58, "electronic_energy_to_part_the_unrelaxed_fragments_kJ_per_mol": 343, "their_relaxation_afterwards_kJ_per_mol": {"the rest": -9, "the ligand": 0}}, "ceilings_on_the_rate": {"method": "A rough ceiling, as no path was searched: the equilibrium constant, times the rate at which the two products would rejoin if every collision of hard spheres 5 Å across did so, and at most kT/h. A barrier to rejoining, a change of spin or the need to line up makes the real rate lower, perhaps by powers of ten. It's the forward rate alone, in the high-pressure limit, so a small molecule at a reactor's pressure can be far slower, and a surface far faster. The rates aren't checked against measurements, and an error of 10 kJ/mol changes one 8-fold at 300 °C. The methods share their entropies, whose error can be tenfold too, and isn't in the spread.", "200 °C": {"log10_of_the_rate_per_s": {"ωB97M-V": -20.0, "PBE0-D3(BJ)": -18.4, "r²SCAN-D4": -18.7, "ωB97M(2)": -19.9, "CCSD(T)": -19.8}, "spread_across_methods_in_powers_of_ten": 1.7, "in_ωB97M-V": {"set_by": "the products' parting", "ΔH_kJ_per_mol": 336, "log10_of_the_prefactor_of_exp(−ΔH/RT)_per_s": 17.1}}, "300 °C": {"log10_of_the_rate_per_s": {"ωB97M-V": -13.6, "PBE0-D3(BJ)": -12.2, "r²SCAN-D4": -12.4, "ωB97M(2)": -13.5, "CCSD(T)": -13.4}, "spread_across_methods_in_powers_of_ten": 1.4, "in_ωB97M-V": {"set_by": "the products' parting", "ΔH_kJ_per_mol": 337, "log10_of_the_prefactor_of_exp(−ΔH/RT)_per_s": 17.1}}, "400 °C": {"log10_of_the_rate_per_s": {"ωB97M-V": -9.0, "PBE0-D3(BJ)": -7.9, "r²SCAN-D4": -8.1, "ωB97M(2)": -8.9, "CCSD(T)": -8.9}, "spread_across_methods_in_powers_of_ten": 1.2, "in_ωB97M-V": {"set_by": "the products' parting", "ΔH_kJ_per_mol": 337, "log10_of_the_prefactor_of_exp(−ΔH/RT)_per_s": 17.1}}}, "species": [{"species": "HfCpH3", "name": "(cyclopentadienyl)trihydridohafnium", "formula": "C5H8Hf", "spin": "singlet", "starts_relaxed": {"by the learned potential": 24, "by DFT, until clearly higher": 1}, "in_PBE0-D3(BJ)": {"bonds_to_the_centre": [{"ligand": "Cp", "count": 1, "binds": "by 5 of its 5 possible donor atoms", "distances_Å": {"Hf–C": [2.464, 2.465, 2.469, 2.469, 2.475]}, "sum_of_those_bonds'_orders": 1.33, "ligand's_intrinsic_charge_e": -0.22}, {"ligand": "H", "count": 3, "distances_Å": {"Hf–H": 1.85}, "bond_order": 0.83, "relaxed_force_constant_N_per_m": 162, "ligand's_intrinsic_charge_e": -0.34}], "angles_degrees": {"Cp–Hf–H": [108], "H–Hf–H": [110, 111]}, "centre's_charge_e": {"intrinsic": 1.24, "Bader": 2.2}, "dipole_moment_D": 2.07, "highest_filled_level_eV": -7.72, "orbital_gap_eV": 6.2, "zero_point_energy_kJ_per_mol": 267.8, "entropy_at_298_K_J_per_mol_K": 358, "strongest_harmonic_infrared_bands_[cm⁻¹,km/mol]": [[616, 230], [652, 163], [835, 151], [1671, 769], [1715, 289]], "atoms_Å": "Hf 0.000 0.000 0.000; C -2.427 -0.256 -0.369; C -1.908 -1.551 -0.160; C -1.445 -1.633 1.171; C -1.665 -0.378 1.778; C -2.276 0.471 0.831; H -2.841 0.115 -1.294; H -1.849 -2.334 -0.901; H -0.985 -2.491 1.633; H -1.387 -0.101 2.784; H -2.553 1.501 0.994; H 0.325 1.661 0.745; H -0.012 0.121 -1.846; H 1.250 -1.236 0.572"}}, {"species": "HfCpH2", "name": "(cyclopentadienyl)dihydridohafnium", "formula": "C5H7Hf", "spin": "doublet", "⟨S²⟩_in_ωB97M-V": 0.752, "starts_relaxed": {"by the learned potential": 24, "by DFT, until clearly higher": 1}, "in_PBE0-D3(BJ)": {"bonds_to_the_centre": [{"ligand": "Cp", "count": 1, "binds": "by 5 of its 5 possible donor atoms", "distances_Å": {"Hf–C": [2.381, 2.433, 2.434, 2.543, 2.543]}, "sum_of_those_bonds'_orders": 1.39, "ligand's_intrinsic_charge_e": -0.32}, {"ligand": "H", "count": 1, "distances_Å": {"Hf–H": 1.886}, "bond_order": 0.76, "relaxed_force_constant_N_per_m": 153, "ligand's_intrinsic_charge_e": -0.4}, {"ligand": "H", "count": 1, "distances_Å": {"Hf–H": 1.855}, "bond_order": 0.82, "relaxed_force_constant_N_per_m": 151, "ligand's_intrinsic_charge_e": -0.35}], "angles_degrees": {"Cp–Hf–H": [106, 137]}, "centre's_charge_e": {"intrinsic": 1.07, "Bader": 1.8}, "centre's_intrinsic_spin_population": 0.96, "dipole_moment_D": 2.27, "highest_filled_level_eV": -4.81, "orbital_gap_eV": 3.03, "zero_point_energy_kJ_per_mol": 246.7, "entropy_at_298_K_J_per_mol_K": 360, "strongest_harmonic_infrared_bands_[cm⁻¹,km/mol]": [[105, 70], [645, 102], [805, 68], [1619, 460], [1670, 277]], "atoms_Å": "Hf 0.000 0.000 0.000; C -0.965 -2.268 0.625; C 0.186 -2.109 1.410; C 0.015 -0.972 2.231; C -1.276 -0.441 1.961; C -1.873 -1.234 0.944; H -1.109 -3.023 -0.133; H 1.074 -2.720 1.355; H 0.711 -0.611 2.973; H -1.722 0.418 2.441; H -2.864 -1.108 0.537; H -0.071 1.864 -0.278; H 0.969 -1.008 -1.219"}}, {"species": "H", "name": "hydrogen atom", "formula": "H", "smiles": "[H]", "spin": "doublet", "⟨S²⟩_in_ωB97M-V": 0.75}], "run_times": ["search over shapes, conformers and spins, with the learned potential OrbMol-v2, 2 runs (13 to 14 atoms): 30 to 54 s each on 4 vCPUs (AMD EPYC).", "PBE0-D3(BJ) relaxations and vibrations, in the DFT code, 2 runs (13 to 14 atoms): 135 to 238 s each on 8 vCPUs (AMD EPYC).", "single points in four functionals, with PBE0's charges and bond orders, in the DFT code, 2 runs (13 to 14 atoms): 95 to 207 s each on 8 vCPUs (AMD EPYC).", "PBE0-D3(BJ) relaxations and vibrations, in the DFT code (1 atoms): 4 s on 4 vCPUs (Intel Xeon).", "single points in four functionals, with PBE0's charges and bond orders, in the DFT code (1 atoms): 7 s on 4 vCPUs (Intel Xeon).", "PBE0 single points without and with spin–orbit coupling, in the DFT code, 3 runs (1 to 14 atoms): 3 to 98 s each on 4 vCPUs (AMD EPYC).", "CCSD(T) in a triple-zeta basis, and MP2 in a quadruple-zeta one, in the DFT code, 2 runs (13 to 14 atoms): 162 to 631 s each on 16 vCPUs (AMD EPYC).", "CCSD(T) in a triple-zeta basis, and MP2 in a quadruple-zeta one, in the DFT code (1 atoms): 2 s on 4 vCPUs (AMD EPYC).", "PBE0-D3(BJ) single points of the two unrelaxed fragments, in the DFT code (13 atoms): 21 s on 4 vCPUs (AMD EPYC)."]}